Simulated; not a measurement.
{"formula": "Na3CrCl6", "space_group": "P-31c", "property": "magnetic ground state among collinear orders", "method": {"name": "r²SCAN+U (U = 1 eV on Cr)", "program": "dft", "known_error": "On oxides and halides with a U in our tests, it told rightly whether a magnet has a net moment or is an antiferromagnet in 158 of 184, missed measured ordered moments by 0.3 μB on average, and gave an order to 10 of 11 that really have none. Its competing phases and elements may have used one too. Put on one zero, their energies agreed within 0.13 meV per atom in nine of ten, but about one magnetic run in fifty ended in another state."}, "notes": ["The moments are spins alone, and a site's is that within a sphere whose radius is about 0.4 of its atom's shortest bond.", "In our tests on five chlorides and bromides, the gap in r²SCAN with a U was up to 1.5 eV too narrow."], "caution": "Some of these results are doubtful; see the notes after them.", "structure": {"cell": {"a": 6.801, "c": 12.055}, "sites": [["Na", "2a", 0, 0, 0.25], ["Na", "4f", "1/3", "2/3", 0.5408], ["Cr", "2c", "1/3", "2/3", 0.25], ["Cl", "12i", 0.0562, 0.379, 0.1344]], "relaxed_in": "r²SCAN+U (U = 1 eV on Cr)", "starting_structure": "a calculated one from the Materials Project"}, "values": {"magnetic_order": "ferromagnetic", "kind_of_order_is_decided_in_this_method": false, "net_moment_μB_per_formula_unit": 3.0, "magnetisation_T": 0.14, "site_moments_μB": {"Cr": 2.76}, "list_of_orders": [{"order": "parallel spins", "energy_meV_per_magnetic_atom": 0}, {"order": "spins opposed in 2/3 of the Cr–Cr pairs at 6.80 Å and 1/3 at 7.19 Å", "energy_meV_per_magnetic_atom": 0.2}, {"order": "spins opposed in 2/3 of the Cr–Cr pairs at 6.80 Å and half at 7.19 Å", "energy_meV_per_magnetic_atom": 0.3}, {"order": "spins opposed in none of the Cr–Cr pairs at 6.80 Å and half at 7.19 Å", "energy_meV_per_magnetic_atom": 0.3}]}, "ground_state": {"method": "r²SCAN+U", "program": "dft", "energy_above_hull_meV_per_atom": 2}, "notes_on_the_results": {"notes": ["By their coarse meshes of k-points, the list's energies can be several meV off.", "The lowest orders that were compared lie within 1 meV per magnetic atom of each other, so in this method the crystal would order only below about 10 K, if at all, unless other pairs of spins couple more strongly.", "The magnetic order is undecided, since the lowest states are too close to rank with confidence. One of them has opposed spins and no net moment, and the values are for another.", "This is the lowest state found from seven collinear starts. The list's distances and energies, per Cr, are from rougher runs with fewer k-points, on the structure relaxed from parallel spins. With the full k-points, and relaxed only where that promised a gain, the best other state lies 0.2 meV per Cr higher. The gap depends on the order: in r²SCAN+U and on the same k-points, another state, with opposed spins and no net moment, has a gap that is 0.05 eV wider. The list leaves out further states, from +0.3 up."]}}